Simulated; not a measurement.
{"formula": "Sr2Ag2USe5", "space_group": "C2/m", "property": "effective masses", "method": {"name": "r²SCAN+rVV10 without spin–orbit coupling or phonons, as the bare bands' conductivity masses, averaged over each edge's carriers at 300 K", "program": "The DFT code and BoltzTraP2 26.3.1"}, "notes": ["A carrier's mass is the harmonic mean over directions.", "The distance to the next band is the least at one k-point, among the states within 0.1 eV of the edge.", "The moments are held in their order, which a real crystal may have lost at 300 K. Another order, even of nearly the same energy, can halve or double a heavy mass.", "Values are capped at 50 mₑ. A heavier mass is only rough, and the interpolation's noise can make it far too light.", "In reality an actinide's 5f bands are much changed by spin–orbit coupling and by correlation, which are left out, so the figures for any edge that is made of them are only a rough guide.", "The remaining notes are on the crystal's structure and ground state.", "A partly filled 5f shell has several states in r²SCAN, and a calculation can end in one that is up to 0.1 eV per atom above the lowest, with another gap and another ranking of the magnetic orders.", "The ground state's moments on uranium are the spins alone, without the orbital moments that spin–orbit coupling brings. The real moments on uranium, and their order, may be quite different, or they may vanish.", "r²SCAN puts the filled 5f levels of uranium too high and the empty ones too low, so the real gap may be much wider than r²SCAN's.", "With spin–orbit coupling a gap in r²SCAN+rVV10 is usually too narrow, so it needn't be nearer the real one than the gap without.", "r²SCAN+rVV10 can choose the wrong magnetic order, or give one to a crystal that really has none."], "caution": "Some of these results are doubtful; see the notes after them.", "values": {"electron_mass_mₑ": 6.9, "electron_masses_by_direction_mₑ": {"along b": 2.4, "at 2° from the normal to the bc plane": "over 50", "at 2° from c": "over 50"}, "electron_density_of_states_mass_mₑ": 6.6, "effective_density_of_conduction_states_at_300_K_per_cm3": 4.2e+20, "distance_to_the_next_conduction_band_of_its_spin_eV": 0.23, "hole_mass_mₑ": 1.6, "hole_masses_by_direction_mₑ": {"along b": 0.57, "along a": 7.6, "normal to the ab plane": "over 50"}, "hole_density_of_states_mass_mₑ": 2.6, "effective_density_of_valence_states_at_300_K_per_cm3": 1.1e+20, "distance_to_the_next_valence_band_of_its_spin_eV": 0.28}, "structure": {"cell": {"a": 14.037, "b": 4.216, "c": 10.279, "beta": 120.4}, "sites": [["Ag", "4i", 0.4145, 0, 0.6752], ["Sr", "4i", 0.1602, 0, 0.7281], ["U", "2a", 0, 0, 0], ["Se", "2d", 0, 0.5, 0.5], ["Se", "4i", 0.1826, 0, 0.2927], ["Se", "4i", 0.3851, 0, 0.062]], "relaxed_in": "r²SCAN+rVV10", "starting_structure": "a calculated one, made by putting other elements into a structure from the Materials Project or the Crystallography Open Database and relaxing it with the learned potential PET-OMat"}, "ground_state": {"method": "r²SCAN+rVV10", "program": "dft", "energy_above_hull_meV_per_atom": 8, "magnetic_order": "antiferromagnetic", "kind_of_order_is_decided_in_this_method": false}, "notes_on_the_results": {"notes": ["Electrons: 2.40 mₑ along b, 89 at 2° from the normal to the bc plane and 190 at 2° from c, with a harmonic mean of 6.93. Their density-of-states mass, with all bands and valleys, is 6.55 mₑ. At the edge's own wavevector, the next band of its spin lies 0.35 eV higher. Among the states within 0.1 eV of the edge, that vertical distance falls to about 0.23 eV.", "Holes: 0.57 mₑ along b, 7.58 along a and over 100000 normal to the ab plane, with a harmonic mean of 1.59. Their density-of-states mass, with all bands and valleys, is 2.61 mₑ. At the edge's own wavevector, the next band of its spin lies 0.36 eV lower. Among the states within 0.1 eV of the edge, that vertical distance falls to about 0.28 eV.", "The gap of these bands, 0.56 eV, is well under HSE06's, 1.82, so their edges may be other states than the real ones, or have other shapes.", "The magnetic cell is twice as large as the crystal's primitive cell. That folds the bands, so the next band can be the same one, brought from another wavevector.", "The remaining notes are on the crystal's structure and ground state.", "The magnetic order is undecided, since the lowest states are too close to rank with confidence.", "The gap depends on the order: in r²SCAN+rVV10 and on the same k-points, another state, with a net moment of 2.0 μB per formula unit, has a gap that is 0.06 eV narrower.", "The ground state's band edges weren't searched for again with spin–orbit coupling, so its gap with that may be too wide."], "on_the_method": {"known_error": "We have no test on magnets or on bands as narrow as its electrons', whose masses depend strongly on the functional, and whose real carriers often hop as small polarons."}}, "run_times": {"this_property": ["r²SCAN+rVV10 single point with band energies, 6 runs (20 atoms, 80 k-points, spin-polarised): from 33 s (bands at 2 k-points) to 2.5 min (bands at 320 k-points) on 16 vCPUs, summing to 10 min.", "BoltzTraP2, band interpolation and Boltzmann transport (20 atoms, 12 bands, 303 irreducible k-points): 5 s on 4 vCPUs (AMD EPYC).", "Together these used 2.8 vCPU-hours."]}}